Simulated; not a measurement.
{"formula": "ThVB4", "space_group": "Cmmm", "property": "magnetic moments under pressure", "method": {"name": "r²SCAN, from cells of slightly less and more volume with the shape and atoms relaxed, at 0 K", "program": "dft", "known_error": "In our tests of r²SCAN on three strongly magnetic metals, the net moment's fall with pressure was within 12% of the measured one in two of them, but three times too small in YFe₂, and in 29 crystals whose d ln m/d ln V was 1 or more, another meta-GGA found no magnetic order in half, and typically differed by a factor of two in the rest."}, "notes": ["The values leave out spin–orbit coupling.", "The remaining notes are on the crystal's structure and ground state.", "r²SCAN can give a metal moments that are too large, or that the real one lacks, and can choose the wrong order."], "values": {"log_moment_slope_with_log_volume": 2.45, "hydrostatic_bulk_modulus_GPa": 210}, "structure": {"cell": {"a": 7.465, "b": 9.601, "c": 3.693}, "sites": [["Th", "4i", 0, 0.1976, 0], ["V", "4g", 0.3363, 0, 0], ["B", "4h", 0.1331, 0, 0.5], ["B", "4j", 0, 0.411, 0.5], ["B", "8q", 0.2208, 0.3458, 0.5]], "relaxed_in": "r²SCAN", "starting_structure": "a calculated one from the Materials Project"}, "ground_state": {"method": "r²SCAN", "program": "dft", "energy_above_hull_meV_per_atom": 0, "magnetic_order": "antiferromagnetic"}, "notes_on_the_results": {"notes": ["With 2% less and more volume (steps of 0.02 in ln V), and the shape and atoms relaxed, in the same magnetic order, the pressure changes by +4.37 and −4.03 GPa, which is a bulk modulus of 210 GPa. Each 1% of volume changes a by 0.32%, b by 0.32% and c by 0.36%.", "The integral of the spin density's size, which is 0.24 μB per atom, changes by −4.84% when squeezed and by +4.95% when stretched, so d ln m/d ln V is 2.45."]}, "run_times": {"this_property": ["r²SCAN relaxation in a fixed cell, 8 runs (12 atoms, 704 k-points, spin-polarised): from 36 s (3 steps) to 58 s (5 steps) on 16 vCPUs (AMD EPYC), summing to 6.3 min."]}}